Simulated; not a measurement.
{"formula": "NaCu4(AsO4)3", "space_group": "C2/c", "property": "band gap and magnetic moments under pressure", "method": {"name": "r²SCAN, from cells of slightly less and more volume with the shape and atoms relaxed, at 0 K", "program": "dft", "known_error": "In our tests of r²SCAN on nine mostly stiff crystals without moments, the gap's dE/d ln V was on average 1.0 eV from the measured one and its dE/dP 7 meV per GPa, though a soft crystal's error per GPa can be many times that, and those tests say nothing of a magnet's slopes."}, "notes": ["The remaining notes are on the crystal's structure and ground state.", "r²SCAN can choose the wrong magnetic order, or give one to a crystal that really has none."], "caution": "The crystal's structure or ground state is in some doubt; see the notes after the results.", "structure": {"cell": {"a": 12.055, "b": 12.374, "c": 7.382, "beta": 118.58}, "sites": [["Na", "4e", 0, 0.0065, 0.25], ["Cu", "4e", 0, 0.4944, 0.25], ["Cu", "4e", 0, 0.7342, 0.25], ["Cu", "8f", 0.2201, 0.1563, 0.6405], ["As", "4e", 0, 0.2745, 0.25], ["As", "8f", 0.2264, 0.1183, 0.1189], ["O", "8f", 0.0434, 0.199, 0.4618], ["O", "8f", 0.1035, 0.3761, 0.2594], ["O", "8f", 0.1181, 0.3892, 0.8284], ["O", "8f", 0.1422, 0.1664, 0.8754], ["O", "8f", 0.1661, 0.0046, 0.6173], ["O", "8f", 0.2231, 0.1938, 0.3063]], "relaxed_in": "r²SCAN", "starting_structure": "a measured one from the Crystallography Open Database"}, "values": {"gap_slope_with_pressure_meV_per_GPa": -63.5, "gap_slope_with_log_volume_eV": 4.41, "least_direct_gap_slope_with_log_volume_eV": 4.39, "log_moment_slope_with_log_volume": 0.02, "hydrostatic_bulk_modulus_GPa": 69.4}, "ground_state": {"method": "r²SCAN", "program": "dft", "energy_above_hull_meV_per_atom": 0, "band_gap_eV": 1.2, "magnetic_order": "antiferromagnetic"}, "notes_on_the_results": {"notes": ["With 2% less and more volume (steps of 0.02 in ln V), and the shape and atoms relaxed, in the same magnetic order, the pressure changes by +1.54 and −1.24 GPa, which is a bulk modulus of 69.4 GPa. Each 1% of volume changes a by 0.41%, b by 0.06% and c by 0.78%, and the angles too.", "The r²SCAN gap changes by −92 meV when squeezed and by +84 meV when stretched, so dE/d ln V is 4.41 eV and dE/dP is −63.5 meV per GPa.", "The gap stays direct, so the least direct gap has nearly the same slope.", "The integral of the spin density's size, which is 0.19 μB per atom, changes by −0.04% when squeezed and by +0.02% when stretched, so d ln m/d ln V is 0.02.", "The remaining notes are on the crystal's structure and ground state.", "Without a U, the gap in r²SCAN of a compound with moments on an open d shell can be several times too narrow."]}, "run_times": {"this_property": ["r²SCAN relaxation in a fixed cell, 7 runs (80 atoms, 45 k-points, spin-polarised): from 95 s (3 steps) to 4.5 min (6 steps) on 16 vCPUs, summing to 16 min.", "r²SCAN single point with band energies, 3 runs (80 atoms, 45 k-points, bands at 23 k-points, spin-polarised): 64 s to 1.9 min each on 16 vCPUs, summing to 4.4 min.", "Together these used 5.4 vCPU-hours."]}}